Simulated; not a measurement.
{"formula": "PrMo2Si2C", "space_group": "P4/mmm", "property": "orbital make-up of the electronic states", "method": {"name": "r²SCAN, with Löwdin's projections of the states", "program": "our DFT code", "known_error": "In our tests on 61 crystals, our DFT code and VASP agreed within 0.05 eV on a centre and 1 point on a share nine times in ten, but another choice of orbitals often changes a share by 10 to 60% of itself, and typically moves a centre by 0.1 eV, or by 0.3 for an early metal's d and 0.7 for a metal's p."}, "notes": ["Our DFT code projects the states on free atoms' orbitals, made orthogonal by Löwdin's method, and our own script averages over energy, so counts and shares are approximate.", "A shell's centre is the mean energy of the middle 80% of its filled states, over all its element's atoms, and its marks are the means around their 10% and 90% points. Its count includes its share of the bonds, so a formally empty shell has one too.", "Energies are from the Fermi level, and states are counted down to −17 eV. A shell may have gaps between its marks, so its centre is a mean and needn't be a level. Weight in a distant band can pull a mark far out, and the centre too.", "Densities of states are of both spins, and are converged to about 5%, except beside narrow peaks and in dips. Those at the Fermi level are averaged over about 0.1 eV, so beside a steep edge they take in its tail.", "The rest of the states lies in shells that aren't named, such as most elements' outer s, or in no orbital, as between the atoms. Most metals' empty p shells aren't projected on, so their neighbours' counts and shares take in part of that weight.", "The d shell of Pr is wide enough to take in part of the neighbours' states, so its weight in the filled states and at the Fermi level can be too high.", "The remaining notes are on the crystal's structure and ground state.", "Pr is calculated as trivalent, with its 4f electrons held in the core, so their moment and levels are left out. Its PAW file is pslibrary's, regenerated with an added f projector that was set by agreement with VASP."], "structure": {"cell": {"a": 4.222, "c": 5.448}, "sites": [["Pr", "1a", 0, 0, 0], ["Mo", "2e", 0, 0.5, 0.5], ["Si", "2h", 0.5, 0.5, 0.2228], ["C", "1b", 0, 0, 0.5]], "relaxed_in": "r²SCAN", "starting_structure": "a measured one from the Crystallography Open Database"}, "values": {"filled_shells": {"Pr 5d": {"electrons_per_atom": 2.2, "centre_eV": -3.19, "lower_mark_eV": null, "upper_mark_eV": -0.7}, "Mo 4d": {"electrons_per_atom": 5.3, "centre_eV": -3.05, "lower_mark_eV": -7.0, "upper_mark_eV": -0.6}, "Si 3p": {"electrons_per_atom": 2.7, "centre_eV": -3.51, "lower_mark_eV": -6.7, "upper_mark_eV": -1.4}, "C 2p": {"electrons_per_atom": 3.1, "centre_eV": -4.28, "lower_mark_eV": -5.9, "upper_mark_eV": -1.9}}, "states_at_the_fermi_level_per_eV_per_atom": 0.46, "mean_states_per_eV_per_atom_in_ranges_from_the_fermi_level": {"−1.5 to 0 eV": 0.5, "−0.3 to 0 eV": 0.46, "0 to 0.3 eV": 0.46, "0 to 1.5 eV": 0.53}, "shares_at_the_fermi_level_percent": {"Mo 4d": 62, "Si 3p": 15, "Pr 5d": 11, "C 2p": 7, "the rest": 5}, "states_at_the_fermi_level_per_eV_per_atom_of_its_element": {"Pr 5d": 0.32, "Mo 4d": 0.85, "Si 3p": 0.2, "C 2p": 0.2}}, "ground_state": {"method": "r²SCAN", "program": "our DFT code", "energy_above_hull_meV_per_atom": 0, "magnetic_order_without_4f_moments": "none"}, "notes_on_the_results": {"notes": ["Part of Pr 5d lies far down, among the s bands, which pull its lower mark down to −8.4 eV, so that isn't given as a value.", "Within 1.5 eV of the Fermi level the density of states, per eV and atom and averaged over about 0.1 eV, is highest (0.96) at +0.55 eV. It stays above half of that from +0.28 to +0.83 eV. Within 1.5 eV of the Fermi level it is lowest (0.33) at +1.40 eV."]}, "run_times": {"this_property": ["Our DFT code, r²SCAN single point with density of states (6 atoms, 567 k-points, 3,072-point k-mesh for the density of states): 35 s on 4 vCPUs (AMD EPYC)."]}}